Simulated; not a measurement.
{"formula": "CoNi2Rh", "space_group": "Ama2", "property": "relaxed structure and formation energy", "method": {"name": "r²SCAN", "program": "dft", "known_error": "On magnetic metals in our tests, it missed measured formation enthalpies by 0.08 eV per atom and volumes by 2% on average. Its competing phases and elements may have used any of our builds. Put on one zero, their energies agreed within 0.13 meV per atom in nine of ten, but about one magnetic run in fifty ended in another state."}, "notes": ["A learned potential took the relaxation's first steps, and DFT finished it. No distortion of lower symmetry was looked for, except any that an order of spins or orbitals brings, so the crystal may be unstable against one.", "The hull is built from a list of measured and predicted phases of these elements, in the same method. Most of those were relaxed by a learned potential and then loosely by DFT, which in a few left the potential's cell as it was.", "In our tests the cohesive energies of 22 transition metals missed by 0.4 eV per atom on average, and a compound carries its elements' errors in proportion.", "The states at the Fermi level are averaged over about 0.1 eV.", "A label such as Ni1 counts that element's sites, in the structure's order.", "The formation energy is relative to ferromagnetic fcc Co (lower in r²SCAN than its usual form), ferromagnetic fcc Ni and fcc Rh.", "Our list of phases has no other structure of this formula, so none was compared.", "r²SCAN puts the magnetic metals Cr, Fe and Co too low in energy beside many of their compounds, so one that has been made can seem unstable, most of all where that element is among its competing phases. In our tests, the formation energies of CoSb, Co₂P, Zr₂Co, HfCo₂, FeGe, FeSi and Cr₃Si lay about 0.1 to 0.2 eV per atom above measured ones, but those of Pt's alloys with Cr or Fe (CrPt₃, FePt, FePt₃ and Fe₃Pt) lay about as far below.", "The calculation leaves out spin–orbit coupling, which is strong on Rh, and can change or remove the moments, and with them the order and any gap.", "r²SCAN can give a metal moments that are too large, or that the real one lacks, and can choose the wrong order."], "structure": {"cell": {"a": 4.087, "b": 8.823, "c": 5.127}, "sites": [["Co", "4b", 0.25, 0.0826, 0], ["Ni", "4b", 0.25, 0.0821, 0.4843], ["Ni", "4b", 0.25, 0.3368, 0.7464], ["Rh", "4b", 0.25, 0.3356, 0.2424]], "relaxed_in": "r²SCAN", "before_relaxation": {"source": "a calculated one from the Alexandria database", "space_group": "Ama2", "cell": {"a": 4.119, "b": 8.959, "c": 5.178}, "sites": [["Co", "4b", 0.25, 0.0815, 0], ["Ni", "4b", 0.25, 0.0813, 0.4866], ["Ni", "4b", 0.25, 0.3379, 0.7447], ["Rh", "4b", 0.25, 0.3339, 0.2433]]}}, "values": {"formation_energy_eV_per_atom": -0.013, "energy_above_hull_meV_per_atom": 2, "cohesive_energy_eV_per_atom": 4.88, "band_gap_eV": 0.0, "states_at_fermi_level_per_eV_per_atom": 0.94, "unenhanced_sommerfeld_coefficient_mJ_per_K2_per_mol_of_atoms": 2.21, "density_g_per_cm3": 10.03, "volume_Å3_per_atom": 11.55, "magnetic_order": "ferromagnetic", "kind_of_order_is_decided_in_this_method": true, "net_moment_μB_per_formula_unit": 4.6, "dimensions_of_bonding": 3, "is_polar": true, "nearest_neighbours_Å": {"Co–Ni": 2.48, "Ni–Ni": 2.48, "Co–Rh": 2.54}, "neighbours": {"Co": "6 Ni at 2.48 to 2.64 Å, 2 Co at 2.51 Å and 4 Rh (2 at 2.54 and 2 at 2.55 Å) [anticuboctahedron]", "Ni1": "2 Co at 2.48 and 2.64 Å, 6 Ni at 2.48 to 2.62 Å and 4 Rh (2 at 2.54, 1 at 2.55 and 1 at 2.56 Å) [anticuboctahedron]", "Ni2": "4 Ni (1 at 2.48, 2 at 2.49 and 1 at 2.62 Å), 4 Co (3 at 2.51 and 1 at 2.59 Å) and 4 Rh (1 at 2.54, 2 at 2.55 and 1 at 2.58 Å) [anticuboctahedron]", "Rh": "4 Co (2 at 2.54 and 2 at 2.55 Å) and 8 Ni at 2.54 to 2.58 Å [anticuboctahedron]"}, "shortest_distances_of_other_pairs_Å": {"Rh–Rh": 3.55}, "lowest_mixture_of_other_formulas": [{"formula": "Co7Rh6", "space_group": "R-3m", "share_of_atoms": 0.406, "formation_energy_eV_per_atom": -0.029, "structure_is_from": "our own calculations"}, {"formula": "Ni4Rh", "space_group": "I4/m", "share_of_atoms": 0.312, "formation_energy_eV_per_atom": -0.002, "structure_is_from": "Alexandria"}, {"formula": "CoNi8", "space_group": "I4/mmm", "share_of_atoms": 0.281, "formation_energy_eV_per_atom": -0.007, "structure_is_from": "Alexandria"}], "energy_above_that_mixture_meV_per_atom": 2}, "run_times": {"relaxation_and_ground_state": ["The learned potential PET-OMat, first guess at the structure, which DFT may not use (8 atoms): 10 s on 4 vCPUs (AMD EPYC).", "r²SCAN single point, 11 runs (8 atoms): from 13 s (504 k-points, light settings) to 40 s (504 k-points, spin-polarised, light settings) on 4 vCPUs (AMD EPYC), summing to 5.5 min.", "r²SCAN single point, 29 runs (spin-polarised): from 15 s (16 atoms, 252 k-points, light settings) to 43 s (16 atoms, 256 k-points, light settings) on 16 vCPUs (AMD EPYC), summing to 12 min.", "r²SCAN relaxation, 4 runs (spin-polarised): from 22 s (8 atoms, 420 k-points, 6 steps) to 41 s (16 atoms, 216 k-points, 5 steps) on 16 vCPUs (AMD EPYC), summing to 2.1 min.", "r²SCAN single point, 5 runs (8 atoms, 504 k-points, spin-polarised, light settings): 3.8 to 5.5 min each on 16 vCPUs (AMD EPYC), summing to 22 min.", "r²SCAN single point with band energies (8 atoms, 1,000 k-points, bands at 382 k-points, spin-polarised): 40 s on 16 vCPUs (AMD EPYC).", "Together these used 10 vCPU-hours."]}}